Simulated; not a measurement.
{"formula": "Ag5Bi2F12", "space_group": "C2/m", "property": "electronic permittivity and Born charges", "method": {"name": "HSE06 perturbation theory, with the ions held, on the structure from r²SCAN, in its magnetic order", "program": "dft", "known_error": "In our tests of HSE06 on 15 magnetic insulators, beside four in which it gave no value or didn't finish, the electronic permittivity was typically 6% from the measured one, and no crystal's mean error was much over 10%, except in two compounds of Eu, whose values were 20 and 51% too high, but no tested crystal had a moment on a 4d or 5d metal."}, "notes": ["The indices and the reflectance, at normal incidence, hold well below the gap and above the vibrations, and the polarisability is by Clausius and Mossotti's relation. A single permittivity is a mean over directions, and the single index and the reflectance follow from the mean electronic permittivity. The principal indices are listed lowest first, and the birefringence is their spread.", "Tensors have x along a and y in the plane of a and b, and a Born tensor is that of the atom at its site's listed position, with a row for each direction of the field. An element's sites are numbered in the structure's order.", "The values leave out spin–orbit coupling.", "The remaining notes are on the crystal's structure and ground state.", "r²SCAN can choose the wrong magnetic order, or give one to a crystal that really has none."], "caution": "Some of these results are doubtful; see the notes after them.", "structure": {"cell": {"a": 7.981, "b": 7.58, "c": 9.079, "beta": 95.97}, "sites": [["Ag", "2a", 0, 0, 0], ["Ag", "4i", 0.3126, 0, 0.1668], ["Ag", "4i", 0.3135, 0, 0.8475], ["Bi", "4h", 0, 0.2416, 0.5], ["F", "4i", -0.0847, 0, 0.3635], ["F", "4i", 0.4566, 0, 0.6419], ["F", "8j", 0.1052, 0.2209, -0.1067], ["F", "8j", 0.2692, 0.3125, 0.6388]], "relaxed_in": "r²SCAN", "starting_structure": "a calculated one from the Alexandria database"}, "values": {"electronic_permittivity": 4.24, "refractive_index": 2.06, "principal_refractive_indices": [1.802, 2.022, 2.321], "birefringence": 0.519, "reflectance_below_the_gap": 0.12, "electronic_polarisability_Å3_per_formula_unit": 33.9, "electronic_permittivity_tensor": [[3.87, 0, -0.37], [0, 5.39, 0], [-0.37, 0, 3.46]], "born_charges_e": [{"site": "Ag1", "mean": 2.27, "tensor": [[1.87, 0, -0.61], [0, 3.46, 0], [-0.64, 0, 1.47]]}, {"site": "Ag2", "mean": 1.33, "tensor": [[0.98, 0, -0.19], [0, 1.25, 0], [-0.03, 0, 1.76]]}, {"site": "Ag3", "mean": 1.36, "tensor": [[1.43, 0, -0.01], [0, 1.22, 0], [-0.03, 0, 1.43]]}, {"site": "Bi", "mean": 4.72, "tensor": [[5.09, 0, -0.36], [0, 5.09, 0], [-0.12, 0, 3.98]]}, {"site": "F1", "mean": -1.47, "tensor": [[-0.78, 0, -0.32], [0, -2.26, 0], [-0.43, 0, -1.37]]}, {"site": "F2", "mean": -1.58, "tensor": [[-0.85, 0, 0.33], [0, -2.06, 0], [0.19, 0, -1.82]]}, {"site": "F3", "mean": -1.17, "tensor": [[-1.09, -0.14, 0.1], [-0.43, -1.65, 0.49], [0.12, 0.15, -0.78]]}, {"site": "F4", "mean": -1.57, "tensor": [[-2.31, 0.14, 0.33], [-0.06, -0.83, -0.18], [0.24, -0.38, -1.58]]}]}, "ground_state": {"method": "r²SCAN", "program": "dft", "energy_above_hull_meV_per_atom": 78, "magnetic_order": "ferromagnetic", "kind_of_order_is_decided_in_this_method": false}, "notes_on_the_results": {"notes": ["Where the gap without exact exchange is narrow or closed, as it is here, HSE06's electronic permittivity can be far off. In our test on PbS, as HSE06 relaxed it, it was 24% too low.", "The structure's stability wasn't tested in HSE06. In r²SCAN a vibration at Γ is imaginary, at 25i cm⁻¹.", "The remaining notes are on the crystal's structure and ground state.", "The crystal's relaxation moved far from the starting structure.", "The magnetic order is undecided, since the lowest states are too close to rank with confidence.", "The gap depends on the order: in r²SCAN and on the same k-points, another state, with opposed spins and no net moment, has a gap that is 0.06 eV wider.", "Without a U, the gap in r²SCAN of a compound with moments on an open d shell can be several times too narrow."]}, "run_times": {"this_property": ["HSE06 single point (19 atoms, 30 k-points, spin-polarised): 40 s on 16 vCPUs (Intel Xeon).", "HSE06 DFPT permittivity and Born charges with their ground state (19 atoms, 30 k-points, further k-points of its own for the field's response, spin-polarised): 20 min on 32 vCPUs (Intel Xeon).", "Together these used 11 vCPU-hours."]}}